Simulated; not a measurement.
{"material": "amorphous SiO₂/largely crystalline HfO₂ with an oxide layer of 50% Tb and 50% Zr", "family": "dipole layers between amorphous silica and largely crystalline hafnia", "design": {"dopant": "Zr", "codopant": "Tb", "share": 50}, "added_cations_1e14_per_cm2": {"Tb": 3.63, "Zr": 3.63}, "method": "Learned potentials made this structure. NEP89 quenched the two films, and PET-MAD relaxed them, and then, with every mass set to 25 u, melted the middle of the stack at 5000 K, held it at 3200 K for 4.5 ps, cooled it to 1400 K in 9 ps and then to 100 K, and relaxed it. r²SCAN in our DFT code at 500 eV (PAW, Γ point, dipole correction) then relaxed it for up to 12 steps, towards 0.12 eV/Å. Atoms tagged 0 stayed where the potentials put them, and those tagged 2 moved as one body. The undoped stacks' and crystalline oxides' values were calculated beforehand in our DFT code, with the same PAW files. A threshold shift is the vacuum step of a blank, which is the same stack with a layer of HfO₂, less this stack's. The learned potential is poor for open 4f shells, so it melted Y in place of Tb, and only the DFT relaxation tells the two apart. There Tb is trivalent, with its 4f electrons held in the core, so their levels are left out of the gap.", "check_against_measurements": "This method missed its check: for six elements, differences between mean shifts were 0.32 V off, where 0.25 was allowed and predicting no change gives 0.44. That supports a large change's direction, and not its size. The other quantities are unchecked. No measured shift was compared for Tb. No measured shift was compared for Zr.", "limits": "There is no silicon channel, gate metal or fixed charge, and the layer was put at the interface by hand. The potentials have no explicit long-range electrostatics. PET-MAD's energies favour large dipoles more than r²SCAN's do, so it probably exaggerates differences between layers. The slab's free faces can set its gap. The melt's height is fixed by an assumed volume for each oxide, which the added thickness mostly repeats.", "note": "This is one small glass. Its step scatters from glass to glass by 0.6 to 1.2 V, depending on the layer, so only the mean of many is a prediction. A state's shares are as our DFT code divides it among the atoms, and another division would give other shares.", "caution": "Some of these results are doubtful; see the notes after them.", "zero_of_the_shifts": "The blank only adds HfO₂ to HfO₂, which should shift nothing, yet its vacuum step lies 0.26 ± 0.05 V from that of the stack with no layer, for an unknown cause. So the zero of these shifts is unsure by about that much, and those from the blank were mostly more negative than the measured ones.", "threshold_shift_of_all_cells_V": {"mean": -0.348, "standard_error": 0.06, "cells": 125, "mean_from_the_stack_with_no_layer": -0.085}, "r2SCAN": {"vacuum_step_hafnia_less_silica_eV": -0.877, "slab_gap_eV": 4.027, "highest_filled_state_shares": {"Si": 0.0, "O": 0.94, "Hf": 0.03, "Zr": 0.03, "Tb": 0.01}, "lowest_empty_state_shares": {"Si": 0.03, "O": 0.39, "Hf": 0.07, "Zr": 0.48, "Tb": 0.02}, "threshold_shift_V": -0.749, "largest_force_left_eV_per_angstrom": 0.094, "dopants": {"Tb": {"effective_coordination_number": 5.65, "oxygen_bond_angstrom": 2.27, "share_of_its_oxygens_on_Si": 0.24, "share_of_its_oxygens_on_Hf": 0.71}, "Zr": {"effective_coordination_number": 5.35, "oxygen_bond_angstrom": 2.082, "share_of_its_oxygens_on_Si": 0.26, "share_of_its_oxygens_on_Hf": 0.58}}, "Si_O_Si_bridges": 43, "oxygens_on_one_Si": 10, "O_O_bonds": 0}, "structure_from_the_learned_potentials": {"cell_angstrom": [10.5, 10.5, 29.0], "elements": "Si Si O O Si O O Si O Si Si Si O O O O Si Si O O O O Si O O O O O Si O Si O O O O O Si O Si O Si O O O O O O O O O Si O Si Si Si Si O Si O O O O O Si Si O O O O O O Si O O O O O O Hf O O O O O Hf O O Hf O Hf O O Hf O O O Hf Hf O Hf Hf O O Hf O O O O Hf Hf O Hf Hf Hf O O O O Hf O O O O O O O Hf O Hf Hf O O Hf O O O O Hf Hf Hf O Hf O O O O O Zr O O Zr O O Zr Tb Zr Tb O O Tb O O O O O Tb", "tags": "1001111011100101110100101010010110101001110001111110100011100001001110101122122121122222211111211212222112122221212111122211111121222121212111221111111111111111111111", "positions_angstrom": [[8.516, 9.194, 12.849], [10.06, 7.42, 6.148], [2.42, 7.739, 7.287], [3.283, 8.022, 9.639], [9.824, 1.535, 12.905], [0.624, 3.771, 9.282], [6.588, 5.39, 10.084], [6.4, 3.985, 6.695], [5.434, 10.185, 10.439], [4.425, 1.754, 13.629], [7.667, 2.529, 11.193], [7.18, 6.887, 5.842], [9.618, 8.591, 7.2], [6.315, 4.525, 16.309], [2.889, 2.609, 8.211], [0.898, 9.162, 9.652], [0.059, 5.183, 10.005], [7.886, 4.773, 9.338], [6.654, 5.325, 5.752], [10.226, 6.447, 14.208], [2.307, 5.9, 5.491], [6.117, 7.909, 5.111], [5.45, 4.502, 10.864], [0.992, 3.598, 6.685], [4.237, 4.22, 9.824], [8.722, 7.001, 5.282], [3.686, 0.957, 14.858], [6.251, 1.048, 8.259], [8.091, 9.01, 7.565], [8.034, 9.143, 14.376], [3.432, 8.661, 8.137], [5.362, 6.47, 14.506], [2.529, 7.427, 14.39], [0.709, 1.144, 8.132], [4.922, 5.214, 12.167], [4.889, 4.062, 7.264], [9.339, 6.168, 12.813], [2.571, 5.163, 7.965], [4.986, 8.916, 5.736], [1.092, 6.423, 9.759], [1.565, 0.061, 9.083], [2.233, 0.776, 10.367], [0.806, 8.001, 5.244], [0.138, 6.085, 6.909], [6.625, 2.439, 6.114], [7.232, 9.34, 11.921], [7.645, 1.091, 10.494], [9.396, 7.848, 12.393], [10.43, 1.808, 14.391], [9.183, 5.712, 9.28], [1.727, 7.83, 10.202], [2.778, 10.134, 8.13], [1.949, 1.099, 11.909], [1.266, 2.675, 8.02], [3.678, 4.028, 8.331], [6.469, 0.862, 6.634], [1.908, 7.748, 11.812], [5.717, 9.925, 12.041], [8.453, 3.521, 10.209], [7.447, 4.266, 7.894], [7.717, 10.283, 6.578], [4.834, 8.659, 7.343], [3.55, 8.438, 5.05], [6.726, 0.173, 9.548], [1.484, 5.181, 6.739], [7.299, 7.582, 7.328], [0.025, 7.355, 16.959], [7.704, 9.471, 9.056], [0.535, 1.924, 11.894], [5.354, 0.035, 5.709], [5.552, 0.798, 12.891], [2.321, 7.546, 5.672], [2.6, 0.817, 20.307], [0.038, 2.52, 18.403], [3.65, 4.329, 23.899], [6.096, 7.823, 23.947], [7.854, 0.886, 20.151], [6.415, 6.071, 22.135], [7.532, 0.824, 22.415], [2.377, 6.083, 18.323], [3.695, 6.068, 21.939], [9.519, 10.447, 12.67], [2.545, 7.815, 20.27], [8.949, 9.571, 21.938], [7.533, 4.322, 22.421], [8.903, 7.824, 23.896], [3.649, 0.824, 23.89], [2.284, 7.82, 22.416], [6.091, 0.819, 23.94], [1.386, 4.226, 18.592], [8.062, 2.854, 18.098], [3.153, 1.989, 12.561], [9.243, 9.587, 19.862], [5.419, 6.114, 18.223], [8.897, 0.826, 23.891], [5.079, 0.622, 19.658], [1.322, 7.912, 18.441], [10.197, 6.071, 23.524], [2.612, 2.599, 18.389], [2.284, 4.323, 22.421], [4.949, 9.569, 23.518], [6.414, 2.574, 22.132], [1.169, 9.572, 22.137], [9.294, 5.882, 16.231], [0.994, 1.289, 16.612], [6.094, 4.318, 23.95], [10.347, 7.685, 19.813], [8.943, 2.577, 21.938], [4.946, 6.07, 23.526], [2.281, 0.823, 22.419], [3.694, 2.579, 21.94], [9.091, 6.037, 19.913], [7.536, 7.821, 22.42], [6.468, 4.309, 18.298], [1.165, 6.071, 22.13], [5.745, 9.143, 17.162], [8.463, 0.887, 16.438], [7.776, 7.722, 20.236], [9.114, 2.598, 19.856], [8.901, 4.329, 23.896], [3.697, 9.569, 21.934], [1.164, 2.572, 22.129], [10.378, 4.489, 19.915], [5.1, 7.982, 19.749], [2.586, 4.384, 20.298], [2.599, 9.557, 18.26], [4.102, 2.516, 19.746], [8.007, 9.402, 18.322], [10.196, 9.571, 23.526], [3.948, 6.092, 19.75], [0.846, 7.819, 23.946], [0.84, 0.823, 23.948], [4.946, 2.572, 23.525], [8.167, 5.853, 18.138], [0.844, 4.319, 23.947], [7.788, 4.31, 20.282], [3.653, 7.822, 23.889], [3.884, 9.553, 19.849], [10.195, 2.572, 23.523], [6.667, 7.728, 18.318], [8.684, 4.082, 15.417], [0.995, 8.146, 13.636], [6.42, 9.57, 22.127], [8.943, 6.074, 21.938], [1.746, 10.32, 12.916], [5.151, 3.103, 14.077], [4.935, 8.822, 12.906], [1.683, 0.655, 14.929], [8.478, 2.388, 12.595], [0.632, 9.446, 15.124], [6.343, 4.715, 14.415], [7.74, 7.452, 16.304], [6.169, 3.108, 11.335], [1.303, 0.847, 18.676], [6.73, 0.826, 18.076], [9.555, 2.56, 16.439], [9.233, 9.288, 16.387], [0.086, 9.685, 18.242], [5.415, 2.595, 18.151], [3.915, 6.951, 12.845], [0.178, 4.609, 16.973], [7.892, 5.622, 13.186], [5.061, 4.338, 19.918], [10.363, 0.809, 20.16], [10.187, 5.337, 11.653], [6.064, 8.391, 15.135]]}, "structure_after_r2SCAN": {"cell_angstrom": [10.5, 10.5, 29.0], "elements": "Si Si O O Si O O Si O Si Si Si O O O O Si Si O O O O Si O O O O O Si O Si O O O O O Si O Si O Si O O O O O O O O O Si O Si Si Si Si O Si O O O O O Si Si O O O O O O Si O O O O O O Hf O O O O O Hf O O Hf O Hf O O Hf O O O Hf Hf O Hf Hf O O Hf O O O O Hf Hf O Hf Hf Hf O O O O Hf O O O O O O O Hf O Hf Hf O O Hf O O O O Hf Hf Hf O Hf O O O O O Zr O O Zr O O Zr Tb Zr Tb O O Tb O O O O O Tb", "tags": "1001111011100101110100101010010110101001110001111110100011100001001110101122122121122222211111211212222112122221212111122211111121222121212111221111111111111111111111", "positions_angstrom": [[8.586, 9.163, 12.797], [10.06, 7.42, 6.148], [2.42, 7.739, 7.287], [3.3, 8.009, 9.626], [9.864, 1.516, 12.878], [0.642, 3.768, 9.276], [6.605, 5.334, 10.114], [6.4, 3.985, 6.695], [5.457, 10.136, 10.428], [4.497, 1.683, 13.609], [7.701, 2.472, 11.153], [7.18, 6.887, 5.842], [9.618, 8.591, 7.2], [6.353, 4.445, 16.324], [2.889, 2.609, 8.211], [0.927, 9.17, 9.681], [0.082, 5.182, 9.992], [7.9, 4.745, 9.345], [6.654, 5.325, 5.752], [10.264, 6.403, 14.182], [2.307, 5.9, 5.491], [6.117, 7.909, 5.111], [5.468, 4.414, 10.859], [0.992, 3.598, 6.685], [4.239, 4.207, 9.821], [8.722, 7.001, 5.282], [3.732, 0.904, 14.83], [6.251, 1.048, 8.259], [8.091, 9.01, 7.565], [8.142, 9.094, 14.334], [3.432, 8.661, 8.137], [5.47, 6.388, 14.482], [2.541, 7.266, 14.39], [0.709, 1.144, 8.132], [4.948, 5.05, 12.199], [4.889, 4.062, 7.264], [9.38, 6.138, 12.785], [2.571, 5.163, 7.965], [4.986, 8.916, 5.736], [1.097, 6.435, 9.742], [1.573, 0.069, 9.088], [2.26, 0.811, 10.342], [0.806, 8.001, 5.244], [0.138, 6.085, 6.909], [6.625, 2.439, 6.114], [7.277, 9.272, 11.897], [7.703, 1.031, 10.466], [9.461, 7.812, 12.354], [10.44, 1.761, 14.377], [9.192, 5.692, 9.282], [1.754, 7.827, 10.208], [2.778, 10.134, 8.13], [2.008, 1.101, 11.896], [1.266, 2.675, 8.02], [3.678, 4.028, 8.331], [6.469, 0.862, 6.634], [1.957, 7.709, 11.81], [5.756, 9.834, 12.02], [8.48, 3.475, 10.175], [7.447, 4.266, 7.894], [7.717, 10.283, 6.578], [4.834, 8.659, 7.343], [3.55, 8.438, 5.05], [6.732, 0.153, 9.539], [1.484, 5.181, 6.739], [7.299, 7.582, 7.328], [0.115, 7.272, 16.933], [7.701, 9.449, 9.049], [0.597, 1.937, 11.908], [5.354, 0.035, 5.709], [5.595, 0.696, 12.88], [2.321, 7.546, 5.672], [2.684, 0.751, 20.264], [0.127, 2.448, 18.373], [3.747, 4.254, 23.864], [6.192, 7.749, 23.911], [7.952, 0.812, 20.1], [6.512, 5.997, 22.099], [7.629, 0.749, 22.379], [2.462, 6.006, 18.282], [3.791, 5.994, 21.903], [9.564, 10.432, 12.601], [2.636, 7.746, 20.226], [9.046, 9.496, 21.902], [7.63, 4.248, 22.385], [9.0, 7.749, 23.86], [3.746, 0.75, 23.854], [2.381, 7.746, 22.381], [6.187, 0.744, 23.904], [1.477, 4.152, 18.529], [8.152, 2.8, 18.063], [3.232, 1.969, 12.546], [9.353, 9.521, 19.83], [5.506, 6.048, 18.217], [8.994, 0.751, 23.856], [5.16, 0.551, 19.638], [1.421, 7.842, 18.399], [10.294, 5.996, 23.488], [2.703, 2.528, 18.329], [2.381, 4.248, 22.385], [5.046, 9.494, 23.483], [6.511, 2.499, 22.097], [1.266, 9.497, 22.101], [9.373, 5.815, 16.207], [1.051, 1.233, 16.569], [6.191, 4.244, 23.915], [10.44, 7.608, 19.77], [9.04, 2.502, 21.903], [5.043, 5.995, 23.491], [2.377, 0.749, 22.384], [3.79, 2.505, 21.905], [9.186, 5.973, 19.882], [7.632, 7.746, 22.385], [6.549, 4.24, 18.31], [1.262, 5.996, 22.094], [5.853, 9.091, 17.151], [8.547, 0.828, 16.423], [7.862, 7.639, 20.206], [9.206, 2.527, 19.816], [8.998, 4.254, 23.861], [3.794, 9.494, 21.899], [1.26, 2.497, 22.094], [10.472, 4.436, 19.844], [5.191, 7.924, 19.718], [2.669, 4.296, 20.246], [2.696, 9.484, 18.214], [4.173, 2.45, 19.716], [8.117, 9.307, 18.298], [10.293, 9.496, 23.49], [4.03, 6.019, 19.719], [0.942, 7.744, 23.911], [0.937, 0.749, 23.912], [5.043, 2.497, 23.49], [8.259, 5.788, 18.104], [0.941, 4.245, 23.911], [7.884, 4.242, 20.248], [3.75, 7.748, 23.853], [3.967, 9.489, 19.817], [10.292, 2.497, 23.488], [6.755, 7.664, 18.314], [8.702, 4.043, 15.376], [1.053, 8.066, 13.633], [6.517, 9.495, 22.091], [9.04, 5.999, 21.902], [1.798, 10.307, 12.871], [5.295, 2.987, 14.064], [4.982, 8.722, 12.873], [1.732, 0.624, 14.886], [8.511, 2.357, 12.557], [0.747, 9.388, 15.102], [6.457, 4.614, 14.441], [7.828, 7.381, 16.265], [6.18, 2.995, 11.244], [1.392, 0.78, 18.628], [6.807, 0.742, 18.048], [9.615, 2.51, 16.406], [9.323, 9.221, 16.358], [0.187, 9.611, 18.21], [5.494, 2.535, 18.151], [3.979, 6.825, 12.862], [0.246, 4.499, 16.902], [7.942, 5.58, 13.148], [5.143, 4.275, 19.917], [10.465, 0.738, 20.126], [10.236, 5.305, 11.637], [6.165, 8.321, 15.111]]}, "notes_on_the_results": {"known_limit": "Where our DFT code holds a lanthanide's 4f shell in the core, it uses pslibrary's PAW files with an added f projector. That projector was set by agreement with VASP, so a repeat in VASP isn't wholly independent. "}, "run_times": ["melt and quench of 2 cells with the learned potential PET-MAD, 64 runs (166 atoms): 2,493 to 5,575 s each on 4 vCPUs (AMD EPYC, Intel Xeon).", "r²SCAN relaxation in our DFT code, 127 runs (166 atoms): 112 to 939 s each on 16 vCPUs (AMD EPYC, Intel Xeon).", "HSE06 single point in our DFT code, 4 runs (166 atoms): 434 to 899 s each on 16 vCPUs (AMD EPYC, Intel Xeon)."]}